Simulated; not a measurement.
{"formula": "SrNiCmO4", "space_group": "I4mm", "property": "relaxed structure and formation energy", "method": {"name": "r²SCAN+U (U = 2.4 eV on Ni)", "program": "dft", "known_error": "On oxides and halides with a U in our tests, it missed measured formation enthalpies by 0.03 eV per atom and volumes by 1% on average."}, "notes": ["DFT took every step of the relaxation. No distortion of lower symmetry was looked for, except any that an order of spins or orbitals brings, so the crystal may be unstable against one.", "The values with spin–orbit coupling rest on a further run, with no atom moved and the spins started along c. All the others leave it out. With Pa to Cm we haven't tested the coupling's effect on the formation energy against measurement, and it can differ much between functionals and between programs.", "The hull is built from a list of measured and predicted phases of these elements, in the same method. Most of those were relaxed by a learned potential and then loosely by DFT, which in a few left the potential's cell as it was.", "The energies of the metals with a U, and of O₂, F₂ and Cl₂, each have a shift that is fitted to measured formation enthalpies.", "The density takes Cm's mass number as 247.", "The states at the Fermi level are averaged over about 0.1 eV.", "A label such as O1 counts that element's sites, in the structure's order.", "Nearly all the compounds of Cm from which the hull is built are copies of like elements' compounds, so a missing competing phase is likelier than usual.", "Curium has no stable isotope, so this crystal is radioactive.", "r²SCAN+U can choose the wrong magnetic order, or give one to a crystal that really has none."], "caution": "Some of these results are doubtful; see the notes after them.", "values": {"formation_energy_eV_per_atom": -2.576, "energy_above_hull_meV_per_atom": 18, "band_gap_eV": 0.0, "states_at_fermi_level_per_eV_per_atom": 0.14, "unenhanced_sommerfeld_coefficient_mJ_per_K2_per_mol_of_atoms": 0.33, "density_g_per_cm3": 8.63, "volume_Å3_per_atom": 12.57, "magnetic_order": "ferromagnetic", "kind_of_order_is_decided_in_this_method": true, "net_moment_μB_per_formula_unit": 8.0, "formation_energy_with_spin_orbit_eV_per_atom": -2.566, "band_gap_with_spin_orbit_eV": 0.0, "states_at_fermi_level_with_spin_orbit_per_eV_per_atom": 0.19, "dimensions_of_bonding": 3, "is_polar": true, "nearest_neighbours_Å": {"Ni–O": 1.9, "Cm–O": 2.32, "Sr–O": 2.41}, "neighbours": {"Sr": "9 O (1 at 2.41, 4 at 2.64 and 4 at 2.71 Å)", "Ni": "6 O (4 at 1.90, 1 at 2.03 and 1 at 2.07 Å) [NiO₆ octahedron, angles 85 to 95°]", "Cm": "9 O (1 at 2.32, 4 at 2.48 and 4 at 2.69 Å)", "O1": "1 Ni at 2.03 Å, 1 Sr at 2.41 Å and 4 Cm at 2.69 Å", "O2": "1 Ni at 2.07 Å, 1 Cm at 2.32 Å and 4 Sr at 2.71 Å", "O3": "2 Ni at 1.90 Å (171° apart), 2 Cm at 2.48 Å and 2 Sr at 2.64 Å"}, "shortest_distances_of_other_pairs_Å": {"Sr–Ni": 3.17, "Ni–Cm": 3.2, "Sr–Cm": 3.44, "Sr–Sr": 3.79, "Ni–Ni": 3.79, "Cm–Cm": 3.79}, "lowest_mixture_of_other_formulas": [{"formula": "SrCmO3", "space_group": "Pnma", "share_of_atoms": 0.714, "formation_energy_eV_per_atom": -3.138, "structure_is_by_analogy": true}, {"formula": "NiO", "space_group": "Fm-3m", "share_of_atoms": 0.286, "formation_energy_eV_per_atom": -1.234, "structure_is_from": "the Materials Project"}], "energy_above_that_mixture_meV_per_atom": 18}, "structure": {"cell": {"a": 3.788, "c": 12.27}, "sites": [["Sr", "2a", 0, 0, 0], ["Ni", "2a", 0, 0, 0.3618], ["Cm", "2a", 0, 0, 0.7197], ["O", "2a", 0, 0, 0.1962], ["O", "2a", 0, 0, 0.5309], ["O", "4b", 0, 0.5, 0.3497]], "relaxed_in": "r²SCAN+U (U = 2.4 eV on Ni)", "before_relaxation": {"source": "a guess, made by putting other elements into another crystal's structure, with its cell estimated from like compounds, by learned potentials and a fit to DFT's volumes", "space_group": "I4mm", "cell": {"a": 3.769, "c": 12.116}, "sites": [["Sr", "2a", 0, 0, 0], ["Ni", "2a", 0, 0, 0.3607], ["Cm", "2a", 0, 0, 0.7203], ["O", "2a", 0, 0, 0.1968], ["O", "2a", 0, 0, 0.5315], ["O", "4b", 0, 0.5, 0.3473]]}}, "notes_on_the_results": {"notes": ["Through its 9 O, Sr shares faces with 4 Sr, 4 Ni and 1 Cm, edges with 4 Cm, and corners with 4 Sr, 1 Ni and 4 Cm. Through its 6 O, Ni shares faces with 4 Sr and 4 Cm, and corners with 1 Sr, 4 Ni (Ni–O–Ni 171°) and 1 Cm. Through its 9 O, Cm shares faces with 1 Sr, 4 Ni and 4 Cm, edges with 4 Sr, and corners with 4 Sr, 1 Ni and 4 Cm.", "The formation energy is relative to fcc Sr (ferromagnetic in r²SCAN, unlike the real metal; the moments lower that metal by about 8 meV per Sr atom), Ni's fitted energy, antiferromagnetic distorted double hcp Cm and O₂'s fitted energy.", "Another structure of this formula, one built by analogy with a form of SrSmNiO₄, in space group Cmcm, lies 17 meV per atom above the crystal.", "The relaxed crystal is itself among the listed phases, one built by analogy with a form of SrGdNiO₄.", "Occupations of the d shells' natural orbitals, out of 1 for each spin, with U = 2.4 eV on Ni: Ni, majority 1.00 × 3, 0.89, 0.82 and minority 1.00, 0.99 × 2, 0.25 × 2.", "The electrons with a U may settle in several states, and this is the lowest that a search found in this cell.", "Its electrons could fill whole bands, but these overlap the next by at least 0.94 eV.", "The crystal comes out as a metal with its U, which suits insulators: a U favours moments, and an order of charges or orbitals that would open a gap can be missed."]}, "run_times": {"relaxation_and_ground_state": ["r²SCAN+U single point, 24 runs (spin-polarised): from 6 s (7 atoms, 75 k-points, light settings) to 54 s (7 atoms, 972 k-points) on 4 vCPUs (AMD EPYC), summing to 7.2 min.", "r²SCAN+U single point, 6 runs (spin-polarised): from 17 s (14 atoms, 144 k-points, light settings) to 5.7 min (28 atoms, 64 k-points, light settings) on 16 vCPUs (Intel Xeon), summing to 9.7 min.", "r²SCAN+U search for the lowest filling of the orbitals, 3 runs (7 atoms, 32 k-points, spin-polarised, light settings): 6 to 14 s each on 4 vCPUs (AMD EPYC), summing to 33 s.", "r²SCAN+U relaxation, 2 runs (7 atoms, spin-polarised): 65 s (400 k-points, 7 steps) and 2.3 min (972 k-points, 8 steps) on 16 vCPUs (Intel Xeon).", "r²SCAN+U single point with band energies (7 atoms, 972 k-points, bands at 210 k-points, spin-polarised): 50 s on 16 vCPUs (Intel Xeon).", "r²SCAN+U single point with band energies (7 atoms, 972 k-points, bands at 13 k-points, spin-polarised): 43 s on 4 vCPUs (AMD EPYC).", "r²SCAN+U single point with density of states (7 atoms, 243 k-points, 1,944-point k-mesh for the density of states, spin-polarised): 32 s on 16 vCPUs (Intel Xeon).", "r²SCAN+U+SOC single point with density of states (7 atoms, 243 k-points, 1,944-point k-mesh for the density of states): 81 s on 16 vCPUs (Intel Xeon).", "Together these used 4.8 vCPU-hours."]}}